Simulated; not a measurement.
{"step": "NbCl5* → NbCl4* + Cl*", "covered_by": "Nb*, 26 in the cell, or 16.9 a nm²", "face": "NbSi₂(10-12)", "about": "Part of a network of reactions for the thermal atomic layer deposition of NbSi2 on itself. The slab was cut from the crystal at rev-vdW-DF2's lattice (a = 4.810, c = 6.607 Å), and is 7.6 Å thick, with its lowest 52% of atoms held and Si outermost. In rev-vdW-DF2 it had the lowest surface energy, by only 1 to 3%, of 24 endings of 6 low-index faces that aren't polar, each in its smallest cell, at chemical potentials midway between those of the film's equilibria with its two neighbouring solids. In rev-vdW-DF2's tests of this slab with Cl, CO and an adatom, a finer k-mesh than the energies' moved an energy of adsorption by up to 0.006 eV (0.5%), a wider cell (where the site was the same) by 0.01 eV (1.0%), and more held layers by 0.03 eV (2.5%), where the percentages are of those energies' mean size.", "method": "Plane-wave PAW DFT in our DFT code. rev-vdW-DF2 made the structures and vibrations, from starts that learned potentials proposed, and r²SCAN+rVV10, optB88-vdW and RPBE are single points on those structures. optB88-vdW is close kin to rev-vdW-DF2, so their agreement shows little. RPBE has no dispersion, so it binds large fragments too weakly, to the slab and to each other. A star marks what is adsorbed. Energies are electronic, with no zero-point energy unless they say so. PET-MAD ran with D3 dispersion. The slab is Nb27Si60, with its lowest 45 atoms held, in a cell of 1.53 nm² by 27.5 Å, with a dipole correction. Its k-mesh is 2×2 shifted for structures and 3×3 shifted for energies, which are extrapolated from a Gaussian smearing of 0.2 eV. Each energy had a search for lower electronic states. rev-vdW-DF2's also tested for a magnet, and the other methods have spin only where it found one. In a bond or a structure the slab's atoms are marked (s) and the layer's (l), and z is from the slab's highest atom under the layer alone. Atoms count as bonded within 1.22 times the sum of their covalent radii plus 0.1 Å, and hollows of different stacking aren't told apart. Wavenumbers are with the slab held still, so by the reduced mass the stretch of a bond to one of its atoms is too low, by up to about half where that atom is much the lighter. The layer is held still too, so the stretch of a heavy atom's bond to one of its light atoms can be several times too low. The layer serves as the surface. Its atoms stay near their places in the lowest arrangement found in which all touch the slab, and none of the slab's moves by over about 1.8 Å. Each energy is taken against that layer alone. Whatever the equation names is added to the whole layer. Whether such a layer would form, or last at a process's temperature, isn't tested here. Each reactant and product is at its lowest found, in a cell of its own with the whole layer.", "the_layer_alone_in_rev-vdW-DF2": {"copies_by_their_bonds": {"Nb to 1 Si": 9, "Nb to 1 Nb and 2 Si": 4, "Nb to 2 Nb and 5 Si": 3, "Nb to 1 Nb and 3 Si": 3, "Nb to 3 Nb and 4 Si": 3, "Nb to 2 Nb and 3 Si": 2, "Nb to 1 Nb and 1 Si": 1, "Nb to 2 Nb and 4 Si": 1}, "contacts_of_bonding_length_between_copies": {"Nb–Nb": 82}, "it_rebuilds_the_face": "It moves atoms of the slab by up to about 1.8 Å."}, "search": "The learned potential PET-MAD began 18 scans and 40 guesses with the bonds half made, and refined the lowest. DFT tried 2 of its lowest paths, and a lower one may exist. Moves between sites are taken to be faster than the step.", "known_errors": ["Against 15 barriers of small molecules on Ru, Rh, Ir and NiAl, derived from measurements (three are those of functionals that match molecular beams, one of them RPBE), the mean absolute error was 0.41 eV (46% of the mean size) in rev-vdW-DF2, 0.50 (55%) in r²SCAN+rVV10, 0.35 (39%) in optB88-vdW and 0.16 (18%) in RPBE. On average rev-vdW-DF2 put the 7 from the gas 0.56 eV (77%) too low, the 5 splittings on the surface 0.29 eV (31%) too low and the 3 recombinations 0.28 eV (22%) too high. In rev-vdW-DF2, 29 differences between them of over 0.2 eV (0.87 on average) were 58% off, and 86% had the right sign. So rev-vdW-DF2 missed our pass mark (0.2 eV and 25%, with differences under 50% off and 85% right in sign). RPBE met it. Trends between faces are barely tested. No measured case had a halogen, a precursor or a large ligand, or was on Mo or a silicide.", "In all 26 whole reactions that were checked against tabulated enthalpies (of metal halides, carbonyls and RuO₄), all four methods put the way from the gaseous precursor to the film too far uphill, by a mean 1.6 to 1.9 eV a molecule (47% to 57% of the mean size). Their spread doesn't show this error, and how it's shared among the steps is unknown.", "That check is of clean faces. Among spectators only two values were checked, water's binding among O on Ru and CO's barrier to burning among O on Rh (with 0.44 of a layer, against the measured 0.5), and the mean absolute error was 0.18 eV (20% of the mean size) in rev-vdW-DF2, 0.33 (37%) in r²SCAN+rVV10, 0.18 (21%) in optB88-vdW and 0.27 (30%) in RPBE. These are too few for a pass.", "A lower arrangement may exist. A fragment that is no step's reactant has seldom had such a start.", "Of 161 random states and tops on covered faces, a search twice as long from another seed found one lower by over 0.1 eV for 29 (18%), by 1.12 eV at most, and only a higher one for 25. It found one for 1 of the 2 that had none.", "In 14 random cases with no spin in the narrower cells, VASP's r²SCAN+rVV10 gave the saddles' heights over their two ends within 0.008 eV of this program's on average (1.0% of their mean size), and 0.04 eV at worst."], "outcome": "On the lowest proposed path DFT couldn't converge this step's saddle, so the barrier is only an estimate, which may be too high or too low. The top is no stationary point: DFT relaxed it with its reacting coordinates held where PET-MAD's path was highest, and with springs on any other bond within the adsorbate that was about to part. Its distances from the slab were held too, as a first relaxation slid away from that point or was otherwise unsound. ", "top_above_the_free_molecule_eV": {"clean": {"rev-vdW-DF2": -2.22, "r²SCAN+rVV10": -2.57, "optB88-vdW": -2.19, "RPBE": -0.52}}, "in_rev-vdW-DF2": {"apart": {"NbCl5*": "Nb to 6 Nb; Cl to 1 Nb; Cl to 2 Nb; Cl to 3 Nb (×2)", "Cl*": "Cl to 2 Nb"}, "at_the_top": {"bonds_to_the_slab_Å": {"Nb1–Nb(l)": [2.82, 2.96, 3.13, 3.14, 3.15, 3.17], "Cl2–Nb(l)": [2.51, 2.64], "Cl3–Nb(l)": [2.42], "Cl4–Nb(l)": [2.61, 2.61, 2.68], "Cl6–Nb(l)": [2.56, 2.59, 2.67]}, "own_bonds_Å": {"Nb1–Cl2": 2.73, "Nb1–Cl3": 2.61, "Nb1–Cl4": 2.62, "Nb1–Cl5": 2.42, "Nb1–Cl6": 2.67}, "bader_charge_e": -2.12, "bader_charges_e": {"Nb1": 1.12, "Cl2": -0.67, "Cl3": -0.61, "Cl4": -0.68, "Cl5": -0.6, "Cl6": -0.68}, "work_function_eV": {"the_layer_alone": 4.15, "with_it": 4.74}, "wavenumbers_cm-1": "43 61 79 109 128 132 135 141 147 159 176 195 202 222 248 256 285 313", "structure_Å": "Nb1 0.00 0.00 3.06; Cl2 2.51 -0.53 3.98; Cl3 -1.34 -1.98 4.09; Cl4 -2.34 1.14 2.79; Cl5 -0.14 0.84 5.32; Cl6 1.10 2.42 2.82; Nb(l) -1.95 -0.22 0.60; Nb(l) -0.66 -2.45 1.82; Nb(l) 2.76 0.78 1.70; Nb(l) 2.01 -2.24 2.21; Nb(l) 1.02 -0.50 0.13; Nb(l) -0.64 1.89 0.87; Nb(l) -3.69 2.79 1.27; Nb(l) 1.46 3.25 0.43"}}, "notes": ["Where a top lies below the reactants or the products, the barrier is only the rise to the higher of those."], "doubts": ["Some of these results are doubtful; see the notes after them."], "notes_on_the_results": {"doubts": ["NbCl5* moves an atom of the slab or the layer by 1.52 Å, so it doesn't simply lie on the face as that was cut.", "In rev-vdW-DF2 3 of 5 starts of NbCl5* didn't stay as they were. The lowest of those moved an atom of the surface by 1.7 Å, 0.01 eV above the given state.", "On PET-MAD 101 of 112 starts of NbCl5* broke up, so it may split as it lands. Its state is only the lowest that stayed whole.", "Cl* moves distant atoms of the slab or the layer by up to 1.36 Å, so its energy may include a change of the face itself.", "In rev-vdW-DF2 3 of 5 starts of Cl* didn't stay as they were. The lowest of those moved an atom of the surface by 1.6 Å, 0.02 eV below the given state, which may be short-lived.", "The top moves distant atoms of the slab or the layer by up to 0.42 Å, so its energy may include a change of the face itself.", "The layer itself may not last. In rev-vdW-DF2 a structure of it in which one of the slab's atoms left its site lay 1.15 eV lower, and was set aside.", "The clean face's top moves an atom of the slab by 1.15 Å, so it doesn't simply lie on the face as that was cut."]}, "run_times": ["a search for a fragment's layers with the learned potential PET-MAD (117 atoms): 2,998 s on 16 vCPUs (AMD EPYC).", "anneals by molecular dynamics, and relaxations with a learned potential, and not DFT (113 atoms): 100 s on one shared H100.", "relaxations with a learned potential, and not DFT (113 atoms): 2 s on one shared H100.", "rev-vdW-DF2 relaxation of a slab in our DFT code, 5 runs (113 atoms): 171 to 386 s each on 16 vCPUs (AMD EPYC).", "rev-vdW-DF2 single point on a slab in our DFT code, with a search for lower electronic states, 6 runs (113 to 119 atoms): 51 to 1,297 s each on 16 vCPUs (AMD EPYC, Intel Xeon).", "a search for a fragment's poses with the learned potential PET-MAD (119 atoms): 1,887 s on 16 vCPUs (AMD EPYC).", "a search for a step's saddles with the learned potential PET-MAD, 2 runs (119 atoms): 880 to 1,584 s each on 16 vCPUs (AMD EPYC).", "rev-vdW-DF2 search for a saddle and its ends in our DFT code, with the learned potential PET-MAD choosing the steps, 2 runs (119 atoms): 2,536 to 3,231 s each on 16 vCPUs (AMD EPYC).", "r²SCAN+rVV10 single point on a slab in our DFT code, with a search for lower electronic states, 3 runs (113 to 119 atoms): 300 to 499 s each on 16 vCPUs (AMD EPYC, Intel Xeon).", "optB88-vdW single point on a slab in our DFT code, with a search for lower electronic states, 3 runs (113 to 119 atoms): 80 to 182 s each on 16 vCPUs (AMD EPYC, Intel Xeon).", "RPBE single point on a slab in our DFT code, with a search for lower electronic states, 3 runs (113 to 119 atoms): 69 to 114 s each on 16 vCPUs (AMD EPYC, Intel Xeon).", "rev-vdW-DF2 relaxation of a held top in our DFT code, with the learned potential PET-MAD choosing the steps (119 atoms): 323 s on 16 vCPUs (Intel Xeon).", "rev-vdW-DF2 force constants of an adsorbate by finite differences in our DFT code (119 atoms): 1,488 s on 16 vCPUs (Intel Xeon)."]}